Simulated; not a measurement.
{"formula": "LiHgVO4", "space_group": "P-42_1m", "property": "refractive index and optical absorption", "method": {"name": "r²SCAN+rVV10 by independent particles, moved to HSE06's gap, without excitons, local fields, phonons or spin–orbit coupling", "program": "dft", "known_error": "In our tests on 54 crystals with direct gaps over 1.2 eV, it missed the refractive index measured below the gap by 3% on average, while Abbe numbers were about a quarter too high, and absorption near the edge was often only half the measured."}, "notes": ["Local fields would lower the index and the absorption most for light polarised perpendicular to its layers. In our tests on four layered semiconductors, that index less the one within the layers was 0.2 to 0.6 too high, so a large birefringence may be half the real one, and a small one many times too small or of the wrong sign. If p, d or f levels of Hg form a band edge, spin–orbit coupling mixes them, which can brighten a weak or forbidden transition, though not one that parity forbids, and can shrink the spread between polarisations.", "The onsets share the error of HSE06's gap. In our tests on 25 oxides of early transition metals to which it gave 2 to 4 eV, HSE06 missed the measured gap, mostly an edge of absorption, by 0.4 eV on average, and was usually too wide.", "The remaining notes are on the crystal's structure and ground state.", "In a chromate or an alkali metal's vanadate, the gap in r²SCAN+rVV10 can be too wide, as four were by 15 to 23% in our tests."], "caution": "Some of these results are doubtful; see the notes after them.", "values": {"refractive_index_at_long_wavelengths": 2.03, "electronic_permittivity": 4.13, "refractive_index_at_589_nm": 2.09, "refractive_index_at_589_nm_by_polarisation": {"across c": 2.12, "along c": 2.04}, "birefringence_at_long_wavelengths": 0.069, "birefringence_at_589_nm": 0.08, "abbe_number": 24, "onset_of_direct_absorption_at_1_per_μm_eV": 4.17, "onset_above_band_gap_eV": 0.27, "onset_of_direct_absorption_at_10_per_μm_eV": 4.52, "direct_absorption_at_589_nm_per_μm": 0, "efficiency_of_an_ideal_solar_cell_0.5_μm_thick_by_direct_absorption_percent": 0.0}, "structure": {"cell": {"a": 4.748, "c": 8.396}, "sites": [["Li", "2a", 0, 0, 0], ["Hg", "2c", 0, 0.5, 0.3478], ["V", "2c", 0, 0.5, 0.7658], ["O", "4e", 0.2055, 0.7055, 0.882], ["O", "4e", 0.2979, 0.7979, 0.362]], "relaxed_in": "r²SCAN+rVV10", "starting_structure": "a calculated one, made by putting other elements into a structure from the Materials Project or the Crystallography Open Database and relaxing it with the learned potential PET-OMat"}, "ground_state": {"method": "r²SCAN+rVV10", "program": "dft", "energy_above_hull_meV_per_atom": 15, "magnetic_order": "none"}, "notes_on_the_results": {"notes": ["Every transition is moved up by 1.11 eV, which makes the least direct gap 4.02 eV, as in HSE06. The band gap in HSE06 is 3.90 eV, and without phonons nothing is absorbed between the two.", "The transition across r²SCAN+rVV10's least direct gap, at Γ, is weak: its Kane energy 2|p|²/m is 0.02 eV, as a mean over polarisations (0.00 across c and 0.07 along c). The first transition at that point whose mean Kane energy is 1 eV or more lies 0.36 eV higher.", "Some polarisation reaches 1 per μm at 4.15 eV, and at 4.51 eV all of them do, a spread of 0.35 eV. By axis, it is first reached at 4.15 eV across c and 4.51 eV along c.", "Up to 11 eV, the mean ε₂, smoothed by 0.1 eV, has peaks of 5.2 at 5.7 eV and 7.1 at 7.8 eV.", "Spin–orbit coupling, which is left out, narrows the least direct gap by 0.06 eV, and may move the onsets by as much."]}, "run_times": {"this_property": ["HSE06 single point with band energies (14 atoms, 75 k-points, bands at 6 k-points): 33 s on 16 vCPUs (Intel Xeon).", "r²SCAN+rVV10 single point with independent-particle optics (14 atoms, 100 k-points, 50-point k-mesh for the optics, 112 bands, k·p interpolation between the k-points): 67 s on 4 vCPUs (Intel Xeon).", "r²SCAN+rVV10 single point with independent-particle optics (14 atoms, 100 k-points, 1 k-point for the optics, 33 empty bands): 41 s on 4 vCPUs (Intel Xeon).", "Together these used 16 vCPU-minutes."]}}